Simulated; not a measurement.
{"formula": "LuCoGe", "space_group": "Pnma", "property": "orbital make-up of the electronic states", "method": {"name": "r²SCAN, with Löwdin's projections of the states", "program": "our DFT code", "known_error": "In our tests on 61 crystals, our DFT code and VASP agreed within 0.05 eV on a centre and 1 point on a share nine times in ten, but another choice of orbitals often changes a share by 10 to 60% of itself, and typically moves a centre by 0.1 eV, or by 0.3 for an early metal's d and 0.7 for a metal's p."}, "notes": ["Our DFT code projects the states on free atoms' orbitals, made orthogonal by Löwdin's method, and our own script averages over energy, so counts and shares are approximate.", "A shell's centre is the mean energy of the middle 80% of its filled states, over all its element's atoms, and its marks are the means around their 10% and 90% points. Its count includes its share of the bonds, so a formally empty shell has one too.", "Energies are from the Fermi level, and states are counted down to −12 eV, or −17 for Lu 5d, Ge 4s and Ge 4p. A shell may have gaps between its marks, so its centre is a mean and needn't be a level. Weight in a distant band can pull a mark far out, and the centre too.", "Densities of states are of both spins, and are converged to about 5%, except beside narrow peaks and in dips. Those at the Fermi level are averaged over about 0.1 eV, so beside a steep edge they take in its tail.", "The rest of the states lies in shells that aren't named, such as most elements' outer s, or in no orbital, as between the atoms. Most metals' empty p shells aren't projected on, so their neighbours' counts and shares take in part of that weight.", "The d shell of Lu is wide enough to take in part of the neighbours' states, so its weight in the filled states and at the Fermi level can be too high.", "r²SCAN puts Lu's filled 4f levels too high, so their centre is too shallow.", "These states are calculated without spin–orbit coupling, which would split Lu 4f.", "The remaining notes are on the crystal's structure and ground state.", "r²SCAN can give a metal moments that are too large, or that the real one lacks, and can choose the wrong order."], "caution": "The crystal's structure or ground state is in some doubt; see the notes after the results.", "structure": {"cell": {"a": 6.752, "b": 4.162, "c": 7.116}, "sites": [["Lu", "4c", 0.0108, 0.25, 0.2018], ["Co", "4c", 0.344, 0.25, 0.9377], ["Ge", "4c", 0.2078, 0.25, 0.6038]], "relaxed_in": "r²SCAN", "starting_structure": "a calculated one from the Materials Project"}, "values": {"filled_shells": {"Lu 5d": {"electrons_per_atom": 2.3, "centre_eV": -2.87, "lower_mark_eV": -8.2, "upper_mark_eV": -0.6}, "Lu 4f": {"electrons_per_atom": 14.0, "centre_eV": -4.61, "lower_mark_eV": -4.7, "upper_mark_eV": -4.5}, "Co 3d": {"electrons_per_atom": 7.9, "centre_eV": -1.96, "lower_mark_eV": -3.5, "upper_mark_eV": -0.7}, "Ge 4s": {"electrons_per_atom": 1.3, "centre_eV": -9.29, "lower_mark_eV": -10.3, "upper_mark_eV": -6.1}, "Ge 4p": {"electrons_per_atom": 3.2, "centre_eV": -3.24, "lower_mark_eV": -5.2, "upper_mark_eV": -1.0}}, "states_at_the_fermi_level_per_eV_per_atom": 0.36, "mean_states_per_eV_per_atom_in_ranges_from_the_fermi_level": {"−1.5 to 0 eV": 0.97, "−0.3 to 0 eV": 0.34, "0 to 0.3 eV": 0.49, "0 to 1.5 eV": 0.51}, "shares_at_the_fermi_level_percent": {"Co 3d": 47, "Lu 5d": 29, "Ge 4p": 17, "Ge 4s": 1, "the rest": 6}, "states_at_the_fermi_level_per_eV_per_atom_of_its_element": {"Lu 5d": 0.31, "Lu 4f": 0.003, "Co 3d": 0.51, "Ge 4s": 0.014, "Ge 4p": 0.18}}, "ground_state": {"method": "r²SCAN", "program": "our DFT code", "energy_above_hull_meV_per_atom": 0, "magnetic_order": "antiferromagnetic"}, "notes_on_the_results": {"notes": ["Within 1.5 eV of the Fermi level the density of states, per eV and atom and averaged over about 0.1 eV, is highest (1.50) at −1.45 eV. Within 1.5 eV of the Fermi level it is lowest (0.29) at −0.10 eV.", "The remaining notes are on the crystal's structure and ground state.", "Learned potentials relaxed some other structures of this formula and put them higher, and DFT didn't calculate them, so one may still be lower.", "In its magnetic order, a distortion strains the crystal by up to 0.4% and shifts atoms by up to 0.01 Å, which is averaged out in the structure that is given."]}, "run_times": {"this_property": ["Our DFT code, r²SCAN single point with density of states (24 atoms, 150 k-points, 720-point k-mesh for the density of states, spin-polarised): 4.7 min on 16 vCPUs (AMD EPYC)."]}}